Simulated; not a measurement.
{"formula": "SrCoAs2O7", "space_group": "P2_1/c", "property": "relaxed structure and formation energy", "method": {"name": "r²SCAN+U (U = 2.3 eV on Co)", "program": "dft", "known_error": "On oxides and halides with a U in our tests, it missed measured formation enthalpies by 0.03 eV per atom and volumes by 1% on average. Its competing phases and elements may have used any of our builds. Put on one zero, their energies agreed within 0.13 meV per atom in nine of ten, but about one magnetic run in fifty ended in another state."}, "notes": ["A learned potential took the relaxation's first steps, and DFT finished it. No distortion of lower symmetry was looked for, except any that an order of spins or orbitals brings, so the crystal may be unstable against one.", "The hull is built from a list of measured and predicted phases of these elements, in the same method. Most of those were relaxed by a learned potential and then loosely by DFT, which in a few left the potential's cell as it was.", "The energies of the metals with a U, and of O₂, F₂ and Cl₂, each have a shift that is fitted to measured formation enthalpies.", "A label such as As1 counts that element's sites, in the structure's order.", "The formation energy is relative to fcc Sr (ferromagnetic in r²SCAN, unlike the real metal; the moments lower that metal by about 8 meV per Sr atom), Co's fitted energy, black As (not its usual form) and O₂'s fitted energy.", "Our list of phases has no other structure of this formula, so none was compared.", "In our tests on oxides, the gap in r²SCAN with a U missed measured ones by 0.5 eV on average, and was about as often too wide as too narrow.", "r²SCAN+U can choose the wrong magnetic order, or give one to a crystal that really has none."], "caution": "Some of these results are doubtful; see the notes after them.", "values": {"formation_energy_eV_per_atom": -1.922, "energy_above_hull_meV_per_atom": 0, "band_gap_eV": 3.31, "gap_is_direct": true, "least_direct_gap_eV": 3.31, "density_g_per_cm3": 4.46, "volume_Å3_per_atom": 13.82, "magnetic_order": "antiferromagnetic", "kind_of_order_is_decided_in_this_method": false, "net_moment_μB_per_formula_unit": 0.0, "dimensions_of_bonding": 3, "is_polar": false, "nearest_neighbours_Å": {"As–O": 1.66, "Co–O": 1.99, "Sr–O": 2.53}, "neighbours": {"Sr": "8 O at 2.53 to 2.86 Å [1 more O at 3.30 Å]", "Co": "5 O at 1.99 to 2.17 Å", "As1 and As2": "4 O at 1.66 to 1.76 Å [AsO₄ tetrahedron, angles 102 to 119°]", "O1, O3, O6 and O7": "1 As at 1.67 to 1.69 Å, 1 Co at 1.99 to 2.08 Å (As–O–Co 118 to 130°) and 1 Sr at 2.60 to 2.74 Å", "O2": "1 As at 1.66 Å and 2 Sr at 2.53 and 2.58 Å", "O4": "1 As at 1.68 Å, 1 Co at 2.17 Å (As–O–Co 112°) and 2 Sr at 2.56 and 2.86 Å", "O5": "2 As at 1.76 Å (122° apart)"}, "shortest_distances_of_other_pairs_Å": {"Sr–Co": 3.66}, "lowest_mixture_of_other_formulas": [{"formula": "SrCo2(AsO4)2", "space_group": "P-1", "share_of_atoms": 0.591, "formation_energy_eV_per_atom": -1.839, "structure_is_from": "the Materials Project"}, {"formula": "SrAs2O6", "space_group": "P6_3/mcm", "share_of_atoms": 0.409, "formation_energy_eV_per_atom": -2.033, "structure_is_from": "the Materials Project"}], "energy_above_that_mixture_meV_per_atom": -4}, "measured": ["Measured at 297 K: a = 5.520 Å, b = 8.391 Å, c = 14.120 Å and β = 112.11° (Horng and Wang, Acta Crystallographica C, 1994; COD 2009589). The relaxed volume is 0.4% larger. In the measured cell, the relaxed fractional coordinates put every atom within 0.04 Å of its measured place.", "Measured: volume 13.77 Å³/atom (297 K, diffraction)."], "structure": {"cell": {"a": 5.54, "b": 8.386, "c": 14.119, "beta": 112.02}, "sites": [["Sr", "4e", 0.0101, 0.1708, 0.22], ["Co", "4e", 0.276, 0.6424, 0.6073], ["As", "4e", 0.3388, 0.1961, 0.0144], ["As", "4e", 0.4183, 0.0241, 0.6636], ["O", "4e", 0.0977, 0.1746, 0.9003], ["O", "4e", 0.1757, 0.0472, 0.7041], ["O", "4e", 0.2724, 0.0996, 0.1068], ["O", "4e", 0.3068, 0.6182, 0.7646], ["O", "4e", 0.3175, 0.1001, 0.5388], ["O", "4e", 0.3544, 0.6558, 0.4746], ["O", "4e", 0.501, 0.6651, 0.1539]], "relaxed_in": "r²SCAN+U (U = 2.3 eV on Co)", "before_relaxation": {"source": "a measured one from the Crystallography Open Database", "space_group": "P2_1/c", "cell": {"a": 5.52, "b": 8.391, "c": 14.12, "beta": 112.11}, "sites": [["Sr", "4e", 0.0084, 0.17, 0.2192], ["Co", "4e", 0.2785, 0.6413, 0.6097], ["As", "4e", 0.3386, 0.1955, 0.0143], ["As", "4e", 0.4163, 0.0246, 0.6621], ["O", "4e", 0.0987, 0.1736, 0.9007], ["O", "4e", 0.1765, 0.0474, 0.7039], ["O", "4e", 0.2736, 0.0984, 0.107], ["O", "4e", 0.3095, 0.619, 0.7661], ["O", "4e", 0.3172, 0.102, 0.5386], ["O", "4e", 0.3547, 0.6558, 0.4748], ["O", "4e", 0.498, 0.6633, 0.1523]]}}, "notes_on_the_results": {"notes": ["The lowest orders that were compared lie within 1 meV per magnetic atom of each other, so in this method the crystal would order only below about 10 K, if at all, unless other pairs of spins couple more strongly.", "Through its 8 O, Sr shares edges with 2 Sr, 2 Co and 1 As, and corners with 2 Co and 6 As. Through its 5 O, Co shares edges with 2 Sr, and corners with 2 Sr and 5 As. Through its 4 O, As1 shares corners with 3 Sr, 3 Co and 1 As (As–O–As 122°). Through its 4 O, As2 shares an edge with 1 Sr, and corners with 3 Sr, 2 Co and 1 As (As–O–As 122°).", "The relaxed crystal is itself among the listed phases, one from the Materials Project, and the Materials Project or the COD lists a sample in its space group.", "The magnetic order is undecided, since the lowest states are too close to rank with confidence.", "The gap depends on the order: in r²SCAN+U and on the same k-points, another state, with a net moment of 1.5 μB per formula unit, has a gap that is 0.07 eV narrower.", "Occupations of the d shells' natural orbitals, out of 1 for each spin, with U = 2.3 eV on Co: Co, majority 1.00 × 2, 0.99 × 3 and minority 0.99 × 2, 0.12, 0.07, 0.05.", "The electrons with a U may settle in several states, and this is the lowest that a search found in this cell.", "The band gap is direct, at Γ."]}, "run_times": {"relaxation_and_ground_state": ["The learned potential PET-OMat, first guess at the structure, which DFT may not use (44 atoms): 15 s on 4 vCPUs (AMD EPYC).", "r²SCAN+U single point, 24 runs (spin-polarised): from 17 s (44 atoms, 12 k-points, light settings) to 2.6 min (44 atoms, 60 k-points) on 16 vCPUs (AMD EPYC), summing to 16 min.", "r²SCAN+U single point (44 atoms, 16 k-points, light settings): 34 s on 4 vCPUs (AMD EPYC).", "r²SCAN+U search for the lowest filling of the orbitals (44 atoms, 6 k-points, spin-polarised, light settings): 6.6 min on 16 vCPUs (AMD EPYC).", "r²SCAN+U search for the lowest filling of the orbitals (44 atoms, 6 k-points, spin-polarised, light settings): 2.6 min on 4 vCPUs (AMD EPYC).", "r²SCAN+U relaxation (44 atoms, 16 k-points, spin-polarised, 10 steps): 78 s on 16 vCPUs (AMD EPYC).", "r²SCAN+U single point with band energies, 2 runs (44 atoms, 60 k-points, spin-polarised): 82 s (bands at 5 k-points) and 2.9 min (bands at 53 k-points) on 16 vCPUs (AMD EPYC).", "Together these used 7.8 vCPU-hours."]}}